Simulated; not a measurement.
{"material": "amorphous Zn₀.₆Ti₀.₄O₁.₄ on 4H-SiC", "family": "amorphous insulators on GaN and silicon carbide", "design": {"channel": "4H-SiC", "host": "Zn", "guest": "Ti", "share": 0.4, "nitrogen": 0}, "what": "one periodic stack of amorphous Zn₀.₆Ti₀.₄O₁.₄ and 4H-SiC(0001), with two interfaces", "formula": "Ti18Zn27C120H24O75Si120", "method": "Quenched from the melt with the learned potential PET-MAD, and partly relaxed in r²SCAN with the channel's inner planes held. The barriers use this stack's line-up, HSE06 edges for the channel, and dielectric-dependent PBE0 edges for the vibrating glass. The channel is two mirrored halves, whose backs are capped with hydrogen and face each other across a gap.", "check_against_measurements": {"summary": "Barriers for holes were compared with 18 photoemission values from three groups, mostly of simple oxides on GaN. A change of insulator within one group's values was 0.63 eV off, against 1.03 eV for predicting no change, but among the metal oxides alone it was hardly better than predicting no change. Barriers for electrons failed the same check (1.6 eV off, no better than no change), and oxynitrides, the interface's own dipole and the other properties are unchecked.", "properties": {"barrier for holes": {"bar": "missed, with an error in a change of 0.63 eV, where 0.5 was allowed and predicting no change gives 1.03", "least_change_taken_as_resolved": "0.65 eV"}}, "failed": {"barrier for electrons": "an error in a change of 1.63 eV, against a bar of 0.50 and 1.60 for predicting no change"}}, "known_limit": "Against 12 measured cases on GaN and SiC, ten of this method's conduction edges were within about 0.8 eV, as often high as low. MgO's was about 3 eV too low, and that of an oxide of Al and Ti 1.5 eV too high. So a change in the barrier for electrons between insulators was no better than predicting none.", "caveats": ["By our own rule, a cell is partly crystallised if its cations' strongest Bragg peak is over half a perfect crystal's. Glassy ones have 0.15 to 0.4 of it, and some lie between.", "The hybrid's gaps of these glasses can miss those of real films by about 2 eV either way. Silica's is 9.9 eV against a measured 8.9 (Afanas'ev and Stesmans, 2000), and MgO's barriers on GaN are 2.3 eV for holes and 0.1 for electrons, against a measured 1.2 and 2.8 (Supardan and colleagues, 2019)."], "quench_ps": 14.4, "partly_crystallised": false, "strongest_bragg_peak_of_the_cations": 0.259, "barriers_ev": {"electrons": -0.466, "holes": 2.13}, "r2scan_gap_at_one_k_point_ev": 1.595, "largest_force_left_ev_angstrom": 0.06, "structure_from_learned_potential": {"lattice_angstrom": [[9.228, 5.328, 0.0], [-9.228, 5.328, 0.0], [0.0, 0.0, 45.478]], "sites_fractional": [["Si", 0.001, 0.4998, 0.6028], ["Si", 0.1662, 0.8339, 0.603], ["Si", 0.0018, 0.0007, 0.603], ["Si", 0.1663, 0.3341, 0.6024], ["Si", 0.3298, 0.6654, 0.603], ["Si", 0.3322, 0.167, 0.6023], ["Si", 0.5028, 0.5017, 0.6028], ["Si", 0.667, 0.8351, 0.6017], ["Si", 0.4989, 0.0007, 0.6029], ["Si", 0.6658, 0.3339, 0.6029], ["Si", 0.834, 0.6684, 0.6026], ["Si", 0.8303, 0.1662, 0.603], ["C", 0.1656, 0.6667, 0.5888], ["C", 0.3327, 0.0, 0.5888], ["C", 0.1663, 0.1679, 0.5888], ["C", 0.3345, 0.5009, 0.5892], ["C", 0.4977, 0.8325, 0.5892], ["C", 0.4999, 0.334, 0.5889], ["C", 0.668, 0.6685, 0.5885], ["C", 0.8347, 0.0018, 0.589], ["C", 0.6653, 0.1674, 0.5887], ["C", 0.8339, 0.5006, 0.5894], ["C", 0.0, 0.8338, 0.5887], ["C", 0.9984, 0.3326, 0.5891], ["Si", 0.1664, 0.6667, 0.5474], ["Si", 0.3332, 0.9999, 0.5474], ["Si", 0.1664, 0.1668, 0.5473], ["Si", 0.3337, 0.5003, 0.5475], ["Si", 0.4992, 0.833, 0.5474], ["Si", 0.4999, 0.3333, 0.5474], ["Si", 0.667, 0.667, 0.5472], ["Si", 0.8338, 0.0005, 0.5474], ["Si", 0.6663, 0.1668, 0.5474], ["Si", 0.8335, 0.5001, 0.5475], ["Si", 0.9999, 0.8333, 0.5474], ["Si", 0.9994, 0.333, 0.5474], ["C", 0.1667, 0.5, 0.5335], ["C", 0.3333, 0.8333, 0.5335], ["C", 0.1667, 1.0, 0.5335], ["C", 0.3333, 0.3333, 0.5335], ["C", 0.5, 0.6667, 0.5335], ["C", 0.5, 0.1667, 0.5335], ["C", 0.6667, 0.5, 0.5335], ["C", 0.8333, 0.8333, 0.5335], ["C", 0.6667, 1.0, 0.5335], ["C", 0.8333, 0.3333, 0.5335], ["C", 0.0, 0.6667, 0.5335], ["C", 0.0, 0.1667, 0.5335], ["Si", 0.1667, 0.5, 0.4919], ["Si", 0.3333, 0.8333, 0.4919], ["Si", 0.1667, 1.0, 0.4919], ["Si", 0.3333, 0.3333, 0.4919], ["Si", 0.5, 0.6667, 0.4919], ["Si", 0.5, 0.1667, 0.4919], ["Si", 0.6667, 0.5, 0.4919], ["Si", 0.8333, 0.8333, 0.4919], ["Si", 0.6667, 1.0, 0.4919], ["Si", 0.8333, 0.3333, 0.4919], ["Si", 0.0, 0.6667, 0.4919], ["Si", 0.0, 0.1667, 0.4919], ["C", 0.1667, 0.6667, 0.478], ["C", 0.3333, 0.0, 0.478], ["C", 0.1667, 0.1667, 0.478], ["C", 0.3333, 0.5, 0.478], ["C", 0.5, 0.8333, 0.478], ["C", 0.5, 0.3333, 0.478], ["C", 0.6667, 0.6667, 0.478], ["C", 0.8333, 0.0, 0.478], ["C", 0.6667, 0.1667, 0.478], ["C", 0.8333, 0.5, 0.478], ["C", 0.0, 0.8333, 0.478], ["C", 0.0, 0.3333, 0.478], ["Si", 0.1667, 0.6667, 0.4365], ["Si", 0.3333, 0.0, 0.4365], ["Si", 0.1667, 0.1667, 0.4365], ["Si", 0.3333, 0.5, 0.4365], ["Si", 0.5, 0.8333, 0.4365], ["Si", 0.5, 0.3333, 0.4365], ["Si", 0.6667, 0.6667, 0.4365], ["Si", 0.8333, 0.0, 0.4365], ["Si", 0.6667, 0.1667, 0.4365], ["Si", 0.8333, 0.5, 0.4365], ["Si", 0.0, 0.8333, 0.4365], ["Si", 0.0, 0.3333, 0.4365], ["C", 1.0, 0.5, 0.4228], ["C", 0.1667, 0.8333, 0.4228], ["C", 0.0, 0.0, 0.4228], ["C", 0.1667, 0.3333, 0.4228], ["C", 0.3333, 0.6667, 0.4228], ["C", 0.3333, 0.1667, 0.4228], ["C", 0.5, 0.5, 0.4228], ["C", 0.6667, 0.8333, 0.4228], ["C", 0.5, 1.0, 0.4228], ["C", 0.6667, 0.3333, 0.4228], ["C", 0.8333, 0.6667, 0.4228], ["C", 0.8333, 0.1667, 0.4228], ["Si", 1.0, 0.5, 0.3811], ["Si", 0.1667, 0.8333, 0.3811], ["Si", 0.0, 0.0, 0.3811], ["Si", 0.1667, 0.3333, 0.3811], ["Si", 0.3333, 0.6667, 0.3811], ["Si", 0.3333, 0.1667, 0.3811], ["Si", 0.5, 0.5, 0.3811], ["Si", 0.6667, 0.8333, 0.3811], ["Si", 0.5, 1.0, 0.3811], ["Si", 0.6667, 0.3333, 0.3811], ["Si", 0.8333, 0.6667, 0.3811], ["Si", 0.8333, 0.1667, 0.3811], ["C", 0.1667, 0.6667, 0.3673], ["C", 0.3333, 0.0, 0.3673], ["C", 0.1667, 0.1667, 0.3673], ["C", 0.3333, 0.5, 0.3673], ["C", 0.5, 0.8333, 0.3673], ["C", 0.5, 0.3333, 0.3673], ["C", 0.6667, 0.6667, 0.3673], ["C", 0.8333, 0.0, 0.3673], ["C", 0.6667, 0.1667, 0.3673], ["C", 0.8333, 0.5, 0.3673], ["C", 0.0, 0.8333, 0.3673], ["C", 0.0, 0.3333, 0.3673], ["H", 0.1667, 0.6667, 0.3437], ["H", 0.3333, 0.0, 0.3437], ["H", 0.1667, 0.1667, 0.3437], ["H", 0.3333, 0.5, 0.3437], ["H", 0.5, 0.8333, 0.3437], ["H", 0.5, 0.3333, 0.3437], ["H", 0.6667, 0.6667, 0.3437], ["H", 0.8333, 0.0, 0.3437], ["H", 0.6667, 0.1667, 0.3437], ["H", 0.8333, 0.5, 0.3437], ["H", 0.0, 0.8333, 0.3437], ["H", 0.0, 0.3333, 0.3437], ["Si", 0.9996, 0.5025, 0.0008], ["Si", 0.1704, 0.8362, 0.9987], ["Si", 0.9978, 0.0016, 0.9985], ["Si", 0.1642, 0.3358, 0.0007], ["Si", 0.3353, 0.6699, 0.0009], ["Si", 0.3327, 0.1743, 0.999], ["Si", 0.5021, 0.505, 0.0009], ["Si", 0.6679, 0.8366, 0.0002], ["Si", 0.499, 0.0037, 0.0001], ["Si", 0.6674, 0.3363, 0.9987], ["Si", 0.835, 0.6686, 1.0], ["Si", 0.8322, 0.1696, 0.0004], ["C", 0.1678, 0.6698, 0.0138], ["C", 0.3328, 0.0048, 0.0127], ["C", 0.1644, 0.168, 0.0132], ["C", 0.3329, 0.5022, 0.0141], ["C", 0.5009, 0.8375, 0.0139], ["C", 0.5005, 0.3364, 0.0137], ["C", 0.6694, 0.6708, 0.014], ["C", 0.8341, 0.0029, 0.0137], ["C", 0.6652, 0.1683, 0.0137], ["C", 0.8331, 0.5018, 0.0139], ["C", 0.0031, 0.8367, 0.0125], ["C", 0.9987, 0.3355, 0.0142], ["Si", 0.1668, 0.6674, 0.0554], ["Si", 0.3331, 0.001, 0.0549], ["Si", 0.1662, 0.1665, 0.055], ["Si", 0.3331, 0.5003, 0.0555], ["Si", 0.5004, 0.8343, 0.0554], ["Si", 0.5002, 0.3336, 0.0551], ["Si", 0.6673, 0.6673, 0.0554], ["Si", 0.8337, 0.0005, 0.0552], ["Si", 0.6662, 0.1669, 0.0552], ["Si", 0.8328, 0.5, 0.0552], ["Si", 0.0009, 0.8341, 0.0547], ["Si", 0.9996, 0.3336, 0.0555], ["C", 0.1667, 0.5, 0.0691], ["C", 0.3333, 0.8333, 0.0691], ["C", 0.1667, 1.0, 0.0691], ["C", 0.3333, 0.3333, 0.0691], ["C", 0.5, 0.6667, 0.0691], ["C", 0.5, 0.1667, 0.0691], ["C", 0.6667, 0.5, 0.0691], ["C", 0.8333, 0.8333, 0.0691], ["C", 0.6667, 1.0, 0.0691], ["C", 0.8333, 0.3333, 0.0691], ["C", 0.0, 0.6667, 0.0691], ["C", 0.0, 0.1667, 0.0691], ["Si", 0.1667, 0.5, 0.1107], ["Si", 0.3333, 0.8333, 0.1107], ["Si", 0.1667, 1.0, 0.1107], ["Si", 0.3333, 0.3333, 0.1107], ["Si", 0.5, 0.6667, 0.1107], ["Si", 0.5, 0.1667, 0.1107], ["Si", 0.6667, 0.5, 0.1107], ["Si", 0.8333, 0.8333, 0.1107], ["Si", 0.6667, 1.0, 0.1107], ["Si", 0.8333, 0.3333, 0.1107], ["Si", 0.0, 0.6667, 0.1107], ["Si", 0.0, 0.1667, 0.1107], ["C", 0.1667, 0.6667, 0.1246], ["C", 0.3333, 0.0, 0.1246], ["C", 0.1667, 0.1667, 0.1246], ["C", 0.3333, 0.5, 0.1246], ["C", 0.5, 0.8333, 0.1246], ["C", 0.5, 0.3333, 0.1246], ["C", 0.6667, 0.6667, 0.1246], ["C", 0.8333, 0.0, 0.1246], ["C", 0.6667, 0.1667, 0.1246], ["C", 0.8333, 0.5, 0.1246], ["C", 0.0, 0.8333, 0.1246], ["C", 0.0, 0.3333, 0.1246], ["Si", 0.1667, 0.6667, 0.1661], ["Si", 0.3333, 0.0, 0.1661], ["Si", 0.1667, 0.1667, 0.1661], ["Si", 0.3333, 0.5, 0.1661], ["Si", 0.5, 0.8333, 0.1661], ["Si", 0.5, 0.3333, 0.1661], ["Si", 0.6667, 0.6667, 0.1661], ["Si", 0.8333, 0.0, 0.1661], ["Si", 0.6667, 0.1667, 0.1661], ["Si", 0.8333, 0.5, 0.1661], ["Si", 0.0, 0.8333, 0.1661], ["Si", 0.0, 0.3333, 0.1661], ["C", 1.0, 0.5, 0.1798], ["C", 0.1667, 0.8333, 0.1798], ["C", 0.0, 0.0, 0.1798], ["C", 0.1667, 0.3333, 0.1798], ["C", 0.3333, 0.6667, 0.1798], ["C", 0.3333, 0.1667, 0.1798], ["C", 0.5, 0.5, 0.1798], ["C", 0.6667, 0.8333, 0.1798], ["C", 0.5, 1.0, 0.1798], ["C", 0.6667, 0.3333, 0.1798], ["C", 0.8333, 0.6667, 0.1798], ["C", 0.8333, 0.1667, 0.1798], ["Si", 1.0, 0.5, 0.2215], ["Si", 0.1667, 0.8333, 0.2215], ["Si", 0.0, 0.0, 0.2215], ["Si", 0.1667, 0.3333, 0.2215], ["Si", 0.3333, 0.6667, 0.2215], ["Si", 0.3333, 0.1667, 0.2215], ["Si", 0.5, 0.5, 0.2215], ["Si", 0.6667, 0.8333, 0.2215], ["Si", 0.5, 1.0, 0.2215], ["Si", 0.6667, 0.3333, 0.2215], ["Si", 0.8333, 0.6667, 0.2215], ["Si", 0.8333, 0.1667, 0.2215], ["C", 0.1667, 0.6667, 0.2353], ["C", 0.3333, 0.0, 0.2353], ["C", 0.1667, 0.1667, 0.2353], ["C", 0.3333, 0.5, 0.2353], ["C", 0.5, 0.8333, 0.2353], ["C", 0.5, 0.3333, 0.2353], ["C", 0.6667, 0.6667, 0.2353], ["C", 0.8333, 0.0, 0.2353], ["C", 0.6667, 0.1667, 0.2353], ["C", 0.8333, 0.5, 0.2353], ["C", 0.0, 0.8333, 0.2353], ["C", 0.0, 0.3333, 0.2353], ["H", 0.1667, 0.6667, 0.2589], ["H", 0.3333, 0.0, 0.2589], ["H", 0.1667, 0.1667, 0.2589], ["H", 0.3333, 0.5, 0.2589], ["H", 0.5, 0.8333, 0.2589], ["H", 0.5, 0.3333, 0.2589], ["H", 0.6667, 0.6667, 0.2589], ["H", 0.8333, 0.0, 0.2589], ["H", 0.6667, 0.1667, 0.2589], ["H", 0.8333, 0.5, 0.2589], ["H", 0.0, 0.8333, 0.2589], ["H", 0.0, 0.3333, 0.2589], ["O", 0.7323, 0.2785, 0.8916], ["Ti", 0.9935, 0.3033, 0.7308], ["O", 0.9946, 0.1402, 0.7445], ["Ti", 0.0937, 0.9015, 0.8159], ["O", 0.5268, 0.3557, 0.6884], ["O", 0.6526, 0.149, 0.6875], ["O", 0.1232, 0.4451, 0.7518], ["O", 0.2321, 0.8655, 0.8013], ["O", 0.6877, 0.7612, 0.7518], ["O", 0.8394, 0.6701, 0.9639], ["O", 0.3155, 0.6546, 0.6395], ["O", 0.2014, 0.6774, 0.9143], ["O", 0.9375, 0.8358, 0.7905], ["O", 0.5115, 0.8856, 0.9127], ["Zn", 0.3398, 0.0223, 0.7725], ["O", 0.6732, 0.6294, 0.8057], ["O", 0.2272, 0.0424, 0.845], ["Zn", 0.3292, 0.8372, 0.6696], ["O", 0.52, 0.5127, 0.6385], ["Ti", 0.7712, 0.673, 0.7701], ["O", 0.412, 0.2059, 0.7975], ["O", 0.6094, 0.96, 0.7402], ["O", 0.3321, 0.3258, 0.7445], ["O", 0.7809, 0.802, 0.9124], ["O", 0.0975, 0.0711, 0.9024], ["Zn", 0.2309, 0.5387, 0.8907], ["Ti", 0.7459, 0.0105, 0.8364], ["O", 0.1152, 0.0963, 0.8039], ["O", 0.3203, 0.4085, 0.81], ["Zn", 0.4932, 0.1745, 0.6652], ["O", 0.987, 0.997, 0.9621], ["O", 0.8321, 0.1728, 0.9644], ["Ti", 0.6696, 0.9971, 0.6655], ["Zn", 0.1664, 0.1268, 0.7339], ["O", 0.9374, 0.6848, 0.741], ["O", 0.6677, 0.3322, 0.9633], ["Zn", 0.8324, 0.3312, 0.6647], ["O", 0.831, 0.0752, 0.9112], ["O", 0.6693, 0.8427, 0.6377], ["Ti", 0.4752, 0.4648, 0.882], ["O", 0.7669, 0.8678, 0.8529], ["O", 0.1887, 0.1733, 0.6916], ["O", 0.3215, 0.5104, 0.6872], ["O", 0.8328, 0.6671, 0.639], ["Zn", 0.3055, 0.7533, 0.8219], ["O", 0.3169, 0.0068, 0.6847], ["Zn", 0.9365, 0.0252, 0.7799], ["Ti", 0.3357, 0.8069, 0.9388], ["Ti", 0.0905, 0.8051, 0.7184], ["O", 0.578, 0.9839, 0.8522], ["O", 0.685, 0.4841, 0.7564], ["Ti", 0.741, 0.4603, 0.8942], ["O", 0.6827, 0.5066, 0.8618], ["O", 0.3256, 0.1614, 0.638], ["O", 0.7972, 0.9804, 0.688], ["O", 0.8134, 0.1609, 0.639], ["O", 0.499, 0.1483, 0.7467], ["O", 0.2008, 0.6519, 0.8568], ["Ti", 0.0989, 0.7211, 0.8779], ["Zn", 0.527, 0.0486, 0.8859], ["Zn", 0.8178, 0.4825, 0.7274], ["O", 0.5972, 0.4669, 0.9142], ["Zn", 0.7879, 0.7008, 0.8415], ["Zn", 0.4995, 0.3259, 0.7614], ["O", 0.3555, 0.2924, 0.8629], ["Zn", 0.0035, 0.6654, 0.6622], ["Zn", 0.3322, 0.3652, 0.9453], ["O", 0.1818, 0.8258, 0.9619], ["O", 0.1597, 0.3382, 0.9647], ["O", 0.1652, 0.3456, 0.6384], ["O", 0.3449, 0.6859, 0.9645], ["O", 0.825, 0.5005, 0.6849], ["Zn", 0.9954, 0.6568, 0.944], ["Ti", 0.1795, 0.0373, 0.6674], ["O", 0.435, 0.7257, 0.7995], ["Zn", 0.6704, 0.6619, 0.9442], ["Ti", 0.2919, 0.2273, 0.821], ["Zn", 0.6549, 0.8235, 0.7141], ["O", 0.0089, 0.4983, 0.6394], ["O", 0.164, 0.8326, 0.6388], ["Ti", 0.8778, 0.2337, 0.8874], ["O", 0.9287, 0.6092, 0.9021], ["O", 0.0008, 0.5025, 0.9649], ["Ti", 0.6357, 0.1292, 0.7288], ["O", 0.5029, 0.0014, 0.6388], ["O", 0.0381, 0.3764, 0.9031], ["Zn", 0.4924, 0.6614, 0.6626], ["O", 0.0006, 0.7615, 0.8463], ["O", 0.0121, 0.9979, 0.6388], ["O", 0.5024, 0.5165, 0.9653], ["O", 0.6685, 0.6682, 0.6864], ["Zn", 0.3605, 0.3641, 0.7015], ["O", 0.8921, 0.1894, 0.8501], ["O", 0.4961, 0.6257, 0.8637], ["Zn", 0.847, 0.8489, 0.6647], ["Zn", 0.5009, 0.1967, 0.9436], ["Zn", 0.5922, 0.8528, 0.7755], ["Ti", 0.9284, 0.9775, 0.9238], ["Zn", 0.2629, 0.4211, 0.7711], ["O", 0.4351, 0.144, 0.9034], ["Zn", 0.6687, 0.0013, 0.9445], ["O", 0.5091, 0.8368, 0.6836], ["O", 0.1861, 0.9623, 0.7437], ["O", 0.8162, 0.2947, 0.7381], ["Zn", 0.6219, 0.8115, 0.8864], ["Zn", 0.9991, 0.341, 0.9455], ["O", 0.0171, 0.8662, 0.6884], ["Ti", 0.6627, 0.5105, 0.6686], ["O", 0.3341, 0.191, 0.9628], ["O", 0.1514, 0.701, 0.6948], ["O", 0.6649, 0.3395, 0.6391], ["O", 0.4902, 0.0004, 0.963], ["Ti", 0.259, 0.0915, 0.884], ["O", 0.3422, 0.4594, 0.9082], ["O", 0.6697, 0.8381, 0.9643], ["O", 0.761, 0.0036, 0.7971], ["Ti", 0.1682, 0.4726, 0.6652], ["O", 0.013, 0.3581, 0.6905], ["O", 0.2112, 0.8975, 0.8911], ["Zn", 0.4882, 0.6004, 0.8195]]}, "structure_after_r2scan": {"lattice_angstrom": [[9.228, 5.328, 0.0], [-9.228, 5.328, 0.0], [0.0, 0.0, 45.478]], "sites_fractional": [["Si", 0.0008, 0.4982, 0.6026], ["Si", 0.1657, 0.8325, 0.6027], ["Si", 0.0015, 0.9987, 0.6029], ["Si", 0.166, 0.3325, 0.6023], ["Si", 0.3297, 0.664, 0.6029], ["Si", 0.332, 0.1653, 0.6022], ["Si", 0.5024, 0.4999, 0.6027], ["Si", 0.6669, 0.8334, 0.6016], ["Si", 0.4989, 0.999, 0.6028], ["Si", 0.6654, 0.3323, 0.6028], ["Si", 0.8334, 0.6663, 0.6025], ["Si", 0.83, 0.1642, 0.6028], ["C", 0.1655, 0.6655, 0.5889], ["C", 0.3326, 0.9988, 0.5888], ["C", 0.1661, 0.1665, 0.589], ["C", 0.3341, 0.4995, 0.5893], ["C", 0.4978, 0.8312, 0.5892], ["C", 0.4994, 0.3325, 0.589], ["C", 0.6674, 0.6668, 0.5886], ["C", 0.8346, 0.0002, 0.5891], ["C", 0.6651, 0.1659, 0.5888], ["C", 0.8337, 0.4989, 0.5894], ["C", 0.9995, 0.8321, 0.5887], ["C", 0.9982, 0.331, 0.5891], ["Si", 0.1664, 0.6665, 0.5473], ["Si", 0.3332, 0.9996, 0.5474], ["Si", 0.1664, 0.1666, 0.5474], ["Si", 0.3337, 0.5, 0.5475], ["Si", 0.4991, 0.8327, 0.5475], ["Si", 0.4998, 0.333, 0.5474], ["Si", 0.6669, 0.6667, 0.5472], ["Si", 0.8339, 0.0002, 0.5474], ["Si", 0.6662, 0.1666, 0.5474], ["Si", 0.8335, 0.4998, 0.5475], ["Si", 0.9998, 0.833, 0.5473], ["Si", 0.9993, 0.3326, 0.5474], ["C", 0.1667, 0.5, 0.5335], ["C", 0.3333, 0.8333, 0.5335], ["C", 0.1667, 1.0, 0.5335], ["C", 0.3333, 0.3333, 0.5335], ["C", 0.5, 0.6667, 0.5335], ["C", 0.5, 0.1667, 0.5335], ["C", 0.6667, 0.5, 0.5335], ["C", 0.8333, 0.8333, 0.5335], ["C", 0.6667, 1.0, 0.5335], ["C", 0.8333, 0.3333, 0.5335], ["C", 0.0, 0.6667, 0.5335], ["C", 0.0, 0.1667, 0.5335], ["Si", 0.1667, 0.5, 0.4919], ["Si", 0.3333, 0.8333, 0.4919], ["Si", 0.1667, 1.0, 0.4919], ["Si", 0.3333, 0.3333, 0.4919], ["Si", 0.5, 0.6667, 0.4919], ["Si", 0.5, 0.1667, 0.4919], ["Si", 0.6667, 0.5, 0.4919], ["Si", 0.8333, 0.8333, 0.4919], ["Si", 0.6667, 1.0, 0.4919], ["Si", 0.8333, 0.3333, 0.4919], ["Si", 0.0, 0.6667, 0.4919], ["Si", 0.0, 0.1667, 0.4919], ["C", 0.1667, 0.6667, 0.478], ["C", 0.3333, 0.0, 0.478], ["C", 0.1667, 0.1667, 0.478], ["C", 0.3333, 0.5, 0.478], ["C", 0.5, 0.8333, 0.478], ["C", 0.5, 0.3333, 0.478], ["C", 0.6667, 0.6667, 0.478], ["C", 0.8333, 0.0, 0.478], ["C", 0.6667, 0.1667, 0.478], ["C", 0.8333, 0.5, 0.478], ["C", 0.0, 0.8333, 0.478], ["C", 0.0, 0.3333, 0.478], ["Si", 0.1667, 0.6667, 0.4365], ["Si", 0.3333, 0.0, 0.4365], ["Si", 0.1667, 0.1667, 0.4365], ["Si", 0.3333, 0.5, 0.4365], ["Si", 0.5, 0.8333, 0.4365], ["Si", 0.5, 0.3333, 0.4365], ["Si", 0.6667, 0.6667, 0.4365], ["Si", 0.8333, 0.0, 0.4365], ["Si", 0.6667, 0.1667, 0.4365], ["Si", 0.8333, 0.5, 0.4365], ["Si", 0.0, 0.8333, 0.4365], ["Si", 0.0, 0.3333, 0.4365], ["C", 1.0, 0.5, 0.4228], ["C", 0.1667, 0.8333, 0.4228], ["C", 0.0, 0.0, 0.4228], ["C", 0.1667, 0.3333, 0.4228], ["C", 0.3333, 0.6667, 0.4228], ["C", 0.3333, 0.1667, 0.4228], ["C", 0.5, 0.5, 0.4228], ["C", 0.6667, 0.8333, 0.4228], ["C", 0.5, 1.0, 0.4228], ["C", 0.6667, 0.3333, 0.4228], ["C", 0.8333, 0.6667, 0.4228], ["C", 0.8333, 0.1667, 0.4228], ["Si", 1.0, 0.5, 0.3811], ["Si", 0.1667, 0.8333, 0.3811], ["Si", 0.0, 0.0, 0.3811], ["Si", 0.1667, 0.3333, 0.3811], ["Si", 0.3333, 0.6667, 0.3811], ["Si", 0.3333, 0.1667, 0.3811], ["Si", 0.5, 0.5, 0.3811], ["Si", 0.6667, 0.8333, 0.3811], ["Si", 0.5, 1.0, 0.3811], ["Si", 0.6667, 0.3333, 0.3811], ["Si", 0.8333, 0.6667, 0.3811], ["Si", 0.8333, 0.1667, 0.3811], ["C", 0.1667, 0.6667, 0.3673], ["C", 0.3333, 0.0, 0.3673], ["C", 0.1667, 0.1667, 0.3673], ["C", 0.3333, 0.5, 0.3673], ["C", 0.5, 0.8333, 0.3673], ["C", 0.5, 0.3333, 0.3673], ["C", 0.6667, 0.6667, 0.3673], ["C", 0.8333, 0.0, 0.3673], ["C", 0.6667, 0.1667, 0.3673], ["C", 0.8333, 0.5, 0.3673], ["C", 0.0, 0.8333, 0.3673], ["C", 0.0, 0.3333, 0.3673], ["H", 0.1667, 0.6667, 0.3437], ["H", 0.3333, 0.0, 0.3437], ["H", 0.1667, 0.1667, 0.3437], ["H", 0.3333, 0.5, 0.3437], ["H", 0.5, 0.8333, 0.3437], ["H", 0.5, 0.3333, 0.3437], ["H", 0.6667, 0.6667, 0.3437], ["H", 0.8333, 0.0, 0.3437], ["H", 0.6667, 0.1667, 0.3437], ["H", 0.8333, 0.5, 0.3437], ["H", 0.0, 0.8333, 0.3437], ["H", 0.0, 0.3333, 0.3437], ["Si", 0.9995, 0.4998, 0.0008], ["Si", 0.1702, 0.8336, 0.9988], ["Si", 0.9977, 0.9993, 0.9988], ["Si", 0.1646, 0.3335, 0.0006], ["Si", 0.3352, 0.6673, 0.0013], ["Si", 0.3325, 0.1715, 0.9991], ["Si", 0.5019, 0.5022, 0.0007], ["Si", 0.6675, 0.8337, 0.0004], ["Si", 0.4985, 0.0009, 0.0004], ["Si", 0.6672, 0.3337, 0.9987], ["Si", 0.8349, 0.6662, 0.9999], ["Si", 0.8315, 0.1668, 0.0005], ["C", 0.1677, 0.6674, 0.0138], ["C", 0.3324, 0.0025, 0.0127], ["C", 0.1644, 0.1659, 0.0131], ["C", 0.3332, 0.4999, 0.014], ["C", 0.5008, 0.835, 0.0141], ["C", 0.5005, 0.3344, 0.0136], ["C", 0.669, 0.668, 0.0139], ["C", 0.8338, 0.0006, 0.0137], ["C", 0.6651, 0.1662, 0.0138], ["C", 0.8331, 0.4999, 0.0137], ["C", 0.0029, 0.8345, 0.0124], ["C", 0.9988, 0.3333, 0.0141], ["Si", 0.1667, 0.6669, 0.0554], ["Si", 0.3329, 0.0005, 0.0549], ["Si", 0.166, 0.1661, 0.055], ["Si", 0.3331, 0.4998, 0.0555], ["Si", 0.5004, 0.8339, 0.0555], ["Si", 0.5002, 0.3333, 0.055], ["Si", 0.6673, 0.6667, 0.0553], ["Si", 0.8336, 0.0001, 0.0552], ["Si", 0.6661, 0.1665, 0.0552], ["Si", 0.8327, 0.4996, 0.0552], ["Si", 0.0009, 0.8337, 0.0548], ["Si", 0.9996, 0.3331, 0.0555], ["C", 0.1667, 0.5, 0.0691], ["C", 0.3333, 0.8333, 0.0691], ["C", 0.1667, 1.0, 0.0691], ["C", 0.3333, 0.3333, 0.0691], ["C", 0.5, 0.6667, 0.0691], ["C", 0.5, 0.1667, 0.0691], ["C", 0.6667, 0.5, 0.0691], ["C", 0.8333, 0.8333, 0.0691], ["C", 0.6667, 1.0, 0.0691], ["C", 0.8333, 0.3333, 0.0691], ["C", 0.0, 0.6667, 0.0691], ["C", 0.0, 0.1667, 0.0691], ["Si", 0.1667, 0.5, 0.1107], ["Si", 0.3333, 0.8333, 0.1107], ["Si", 0.1667, 1.0, 0.1107], ["Si", 0.3333, 0.3333, 0.1107], ["Si", 0.5, 0.6667, 0.1107], ["Si", 0.5, 0.1667, 0.1107], ["Si", 0.6667, 0.5, 0.1107], ["Si", 0.8333, 0.8333, 0.1107], ["Si", 0.6667, 1.0, 0.1107], ["Si", 0.8333, 0.3333, 0.1107], ["Si", 0.0, 0.6667, 0.1107], ["Si", 0.0, 0.1667, 0.1107], ["C", 0.1667, 0.6667, 0.1246], ["C", 0.3333, 0.0, 0.1246], ["C", 0.1667, 0.1667, 0.1246], ["C", 0.3333, 0.5, 0.1246], ["C", 0.5, 0.8333, 0.1246], ["C", 0.5, 0.3333, 0.1246], ["C", 0.6667, 0.6667, 0.1246], ["C", 0.8333, 0.0, 0.1246], ["C", 0.6667, 0.1667, 0.1246], ["C", 0.8333, 0.5, 0.1246], ["C", 0.0, 0.8333, 0.1246], ["C", 0.0, 0.3333, 0.1246], ["Si", 0.1667, 0.6667, 0.1661], ["Si", 0.3333, 0.0, 0.1661], ["Si", 0.1667, 0.1667, 0.1661], ["Si", 0.3333, 0.5, 0.1661], ["Si", 0.5, 0.8333, 0.1661], ["Si", 0.5, 0.3333, 0.1661], ["Si", 0.6667, 0.6667, 0.1661], ["Si", 0.8333, 0.0, 0.1661], ["Si", 0.6667, 0.1667, 0.1661], ["Si", 0.8333, 0.5, 0.1661], ["Si", 0.0, 0.8333, 0.1661], ["Si", 0.0, 0.3333, 0.1661], ["C", 1.0, 0.5, 0.1798], ["C", 0.1667, 0.8333, 0.1798], ["C", 0.0, 0.0, 0.1798], ["C", 0.1667, 0.3333, 0.1798], ["C", 0.3333, 0.6667, 0.1798], ["C", 0.3333, 0.1667, 0.1798], ["C", 0.5, 0.5, 0.1798], ["C", 0.6667, 0.8333, 0.1798], ["C", 0.5, 1.0, 0.1798], ["C", 0.6667, 0.3333, 0.1798], ["C", 0.8333, 0.6667, 0.1798], ["C", 0.8333, 0.1667, 0.1798], ["Si", 1.0, 0.5, 0.2215], ["Si", 0.1667, 0.8333, 0.2215], ["Si", 0.0, 0.0, 0.2215], ["Si", 0.1667, 0.3333, 0.2215], ["Si", 0.3333, 0.6667, 0.2215], ["Si", 0.3333, 0.1667, 0.2215], ["Si", 0.5, 0.5, 0.2215], ["Si", 0.6667, 0.8333, 0.2215], ["Si", 0.5, 1.0, 0.2215], ["Si", 0.6667, 0.3333, 0.2215], ["Si", 0.8333, 0.6667, 0.2215], ["Si", 0.8333, 0.1667, 0.2215], ["C", 0.1667, 0.6667, 0.2353], ["C", 0.3333, 0.0, 0.2353], ["C", 0.1667, 0.1667, 0.2353], ["C", 0.3333, 0.5, 0.2353], ["C", 0.5, 0.8333, 0.2353], ["C", 0.5, 0.3333, 0.2353], ["C", 0.6667, 0.6667, 0.2353], ["C", 0.8333, 0.0, 0.2353], ["C", 0.6667, 0.1667, 0.2353], ["C", 0.8333, 0.5, 0.2353], ["C", 0.0, 0.8333, 0.2353], ["C", 0.0, 0.3333, 0.2353], ["H", 0.1667, 0.6667, 0.2589], ["H", 0.3333, 0.0, 0.2589], ["H", 0.1667, 0.1667, 0.2589], ["H", 0.3333, 0.5, 0.2589], ["H", 0.5, 0.8333, 0.2589], ["H", 0.5, 0.3333, 0.2589], ["H", 0.6667, 0.6667, 0.2589], ["H", 0.8333, 0.0, 0.2589], ["H", 0.6667, 0.1667, 0.2589], ["H", 0.8333, 0.5, 0.2589], ["H", 0.0, 0.8333, 0.2589], ["H", 0.0, 0.3333, 0.2589], ["O", 0.7369, 0.2672, 0.8904], ["Ti", 0.9964, 0.2934, 0.7301], ["O", 0.9991, 0.1307, 0.744], ["Ti", 0.0969, 0.8888, 0.8159], ["O", 0.5268, 0.3499, 0.6883], ["O", 0.6545, 0.1443, 0.6878], ["O", 0.1259, 0.4349, 0.7512], ["O", 0.2384, 0.8566, 0.8016], ["O", 0.6919, 0.7508, 0.7517], ["O", 0.8393, 0.6675, 0.9637], ["O", 0.3159, 0.653, 0.6396], ["O", 0.2062, 0.6701, 0.9138], ["O", 0.9414, 0.8209, 0.7903], ["O", 0.5113, 0.8808, 0.9141], ["Zn", 0.3417, 0.0116, 0.7722], ["O", 0.6773, 0.6141, 0.8052], ["O", 0.2211, 0.0327, 0.8451], ["Zn", 0.3309, 0.8332, 0.6682], ["O", 0.5192, 0.509, 0.6387], ["Ti", 0.7747, 0.66, 0.7693], ["O", 0.419, 0.1957, 0.7979], ["O", 0.6177, 0.952, 0.7407], ["O", 0.3351, 0.3143, 0.7438], ["O", 0.777, 0.7944, 0.912], ["O", 0.1009, 0.0604, 0.9031], ["Zn", 0.2331, 0.5269, 0.8918], ["Ti", 0.7773, 0.0027, 0.8372], ["O", 0.1228, 0.0835, 0.8021], ["O", 0.3214, 0.3964, 0.8094], ["Zn", 0.4939, 0.1683, 0.6648], ["O", 0.9868, 0.9927, 0.9622], ["O", 0.83, 0.168, 0.9644], ["Ti", 0.6724, 0.9927, 0.6652], ["Zn", 0.1701, 0.1152, 0.7325], ["O", 0.9405, 0.6739, 0.7406], ["O", 0.6669, 0.3279, 0.9632], ["Zn", 0.8333, 0.3273, 0.6639], ["O", 0.8349, 0.067, 0.9117], ["O", 0.67, 0.8396, 0.6378], ["Ti", 0.4845, 0.4569, 0.8812], ["O", 0.8019, 0.8616, 0.8515], ["O", 0.1869, 0.1663, 0.691], ["O", 0.321, 0.5061, 0.6873], ["O", 0.8319, 0.6635, 0.639], ["Zn", 0.2998, 0.7309, 0.8206], ["O", 0.3157, 0.0001, 0.6846], ["Zn", 0.9425, 0.0104, 0.7785], ["Ti", 0.3359, 0.8018, 0.9394], ["Ti", 0.0924, 0.7961, 0.7175], ["O", 0.6187, 0.9738, 0.8587], ["O", 0.6868, 0.4714, 0.7556], ["Ti", 0.7464, 0.4495, 0.8943], ["O", 0.6902, 0.4921, 0.8613], ["O", 0.3259, 0.1578, 0.6381], ["O", 0.7986, 0.9763, 0.6882], ["O", 0.8134, 0.1564, 0.639], ["O", 0.5018, 0.1361, 0.7467], ["O", 0.2046, 0.6366, 0.8566], ["Ti", 0.1057, 0.7087, 0.8779], ["Zn", 0.5415, 0.0463, 0.8877], ["Zn", 0.8212, 0.4721, 0.7267], ["O", 0.6018, 0.4575, 0.9135], ["Zn", 0.7959, 0.6824, 0.8404], ["Zn", 0.5014, 0.313, 0.7607], ["O", 0.3656, 0.2825, 0.8624], ["Zn", 0.0025, 0.6615, 0.6615], ["Zn", 0.3319, 0.3591, 0.9451], ["O", 0.1824, 0.8217, 0.9618], ["O", 0.1608, 0.3351, 0.9645], ["O", 0.1651, 0.3435, 0.6385], ["O", 0.3447, 0.6809, 0.9648], ["O", 0.8247, 0.4954, 0.6846], ["Zn", 0.9942, 0.6525, 0.9443], ["Ti", 0.1797, 0.0308, 0.6665], ["O", 0.4426, 0.7183, 0.7999], ["Zn", 0.6693, 0.658, 0.9443], ["Ti", 0.2959, 0.2157, 0.8206], ["Zn", 0.6562, 0.8149, 0.7139], ["O", 0.0093, 0.4954, 0.6394], ["O", 0.1635, 0.8316, 0.6388], ["Ti", 0.8845, 0.2222, 0.8869], ["O", 0.9335, 0.6007, 0.9021], ["O", 0.0013, 0.4988, 0.9647], ["Ti", 0.6403, 0.1197, 0.7287], ["O", 0.5027, 0.9983, 0.639], ["O", 0.039, 0.3669, 0.9036], ["Zn", 0.4916, 0.6571, 0.6625], ["O", 0.0081, 0.7431, 0.8454], ["O", 0.0118, 0.9944, 0.6388], ["O", 0.5022, 0.5113, 0.9648], ["O", 0.6682, 0.6634, 0.6865], ["Zn", 0.3582, 0.3568, 0.7003], ["O", 0.9209, 0.1823, 0.8507], ["O", 0.5132, 0.6208, 0.8629], ["Zn", 0.8472, 0.8438, 0.6641], ["Zn", 0.499, 0.1867, 0.9443], ["Zn", 0.6003, 0.8449, 0.776], ["Ti", 0.9295, 0.9672, 0.924], ["Zn", 0.261, 0.4029, 0.7704], ["O", 0.4372, 0.1338, 0.9036], ["Zn", 0.669, 0.9951, 0.945], ["O", 0.5108, 0.8334, 0.6837], ["O", 0.188, 0.9511, 0.7435], ["O", 0.8198, 0.2853, 0.7383], ["Zn", 0.6308, 0.8116, 0.8843], ["Zn", 0.9973, 0.3349, 0.9461], ["O", 0.0163, 0.8578, 0.6884], ["Ti", 0.6614, 0.505, 0.6683], ["O", 0.3334, 0.1854, 0.9629], ["O", 0.1533, 0.6939, 0.694], ["O", 0.6646, 0.336, 0.6391], ["O", 0.4888, 0.9951, 0.9633], ["Ti", 0.2616, 0.0817, 0.8842], ["O", 0.3478, 0.449, 0.907], ["O", 0.6694, 0.8327, 0.9645], ["O", 0.7714, 0.9926, 0.7975], ["Ti", 0.1685, 0.4701, 0.665], ["O", 0.0128, 0.3525, 0.6904], ["O", 0.2158, 0.8885, 0.8898], ["Zn", 0.4924, 0.5869, 0.8186]]}, "definitions": "The barrier for holes is the channel's valence edge less the insulator's, and that for electrons is the insulator's conduction edge less the channel's. By our own rule, the glass's valence edge passes over one filled level for every 20 anions, which in oxides usually puts it 0.2 to 0.7 eV under the highest, and with nitrogen can put it further. Its conduction edge passes over up to as many empty levels that are spread over fewer than ten atoms.", "run_times": ["r²SCAN and HSE06 on the channel's crystal (8 atoms): 8 s on 16 vCPUs (Intel Xeon).", "melt, quench and vibrations of the glass with PET-MAD, 6 runs (120 atoms): 2,623 to 2,769 s each on 4 vCPUs (AMD EPYC).", "r²SCAN relaxation of the glass in the DFT code, 6 runs (120 atoms): 228 to 1,535 s each on 16 vCPUs (AMD EPYC, Intel Xeon).", "levels of the glass in the DFT code, once with HSE06 and twice with dielectric-dependent PBE0, 6 runs (120 atoms): 412 to 1,030 s each on 16 vCPUs (AMD EPYC, Intel Xeon).", "melt and quench of the insulator on the channel with PET-MAD, 10 runs (288 atoms): 1,038 to 1,662 s each on 16 vCPUs (AMD EPYC).", "r²SCAN relaxation of the stack in the DFT code, 10 runs (384 atoms): 211 to 889 s each on 16 vCPUs (AMD EPYC, Intel Xeon)."]}